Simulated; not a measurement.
{"formula": "BaCu2GeSe4", "space_group": "P3_121", "property": "point defect", "of": {"defect": "Cr on Cu's site"}, "method": {"name": "HSE06 supercell at one k-point, with the atoms held where r²SCAN+rVV10 left them after a search in PBEsol, and corrected for its size", "program": "VASP 6.6.1, with our DFT code for the band gap and the permittivities, and pydefect 0.10.1 for the correction", "known_error": "Twelve levels of V to Ni in five semiconductors, none an oxide or halide, lay 0.2 eV too near the valence band on average and up to 0.75."}, "notes": ["Charges from +3 to −3 were calculated, in a supercell of 72 atoms whose images lie 11.2 Å apart. There, at one mean-value k-point, away from Γ, VASP relaxed 40 defect structures with PBEsol, and then, with r²SCAN+rVV10, the best at each charge that the defect held. A relaxation stops, often at its first step in the second functional, once it is predicted to gain under 4 meV more in the first or 8 meV in the second, and that gain is counted. One that runs out of steps may have up to 50 meV left. The size correction (after Kumagai and Oba) uses a static permittivity of 11.7 to 11.9 by axis.", "VASP then ran HSE06 on five of the defect's structures and on the perfect cell, with the atoms held. Those are the states that were stable in r²SCAN or might become so, with any other spin that lay lowest in PBEsol but that neither of the two could hold, and the hybrid hasn't tested any other charge. The valence-band top is the perfect cell's highest level, moved by r²SCAN's step from its k-point to the true top, and the gap of 1.7 eV is HSE06's by our DFT code.", "Where Cr has a partly filled d or f shell, its levels are less sure, since its structures and spins come from semilocal functionals, and a hybrid too can misplace such a shell.", "Only the nearest neighbours are listed, so longer bonds may be left out.", "The remaining notes are on the crystal's structure and ground state.", "r²SCAN+rVV10 puts Cu's and Ag's filled d levels too high, so such a compound's gap is typically 0.6 to 1.1 eV too narrow, and can close."], "structure": {"cell": {"a": 6.493, "c": 16.159}, "sites": [["Ba", "3a", 0.4508, 0, "1/3"], ["Cu", "6c", 0.0752, 0.4289, 0.4217], ["Ge", "3b", 0.2866, 0, "5/6"], ["Se", "6c", 0.0372, 0.5317, 0.0517], ["Se", "6c", 0.1054, 0.7706, 0.4965]], "relaxed_in": "r²SCAN+rVV10", "starting_structure": "a calculated one from the Materials Project"}, "values": {"host_band_gap_eV": 1.67, "stable_charges": [1, 0], "transition_levels": [{"charges": "+1/0", "above_valence_band_eV": 0.7, "below_conduction_band_eV": 0.97}]}, "ground_state": {"method": "r²SCAN+rVV10", "program": "our DFT code", "energy_above_hull_meV_per_atom": 10, "magnetic_order": "none"}, "notes_on_the_results": {"notes": ["As the Fermi level rises through the gap, the defect's charge goes from +1 to 0. (+1/0) lies 0.70 eV above the valence-band top and 0.97 eV below the conduction-band bottom. No negative state was found to be stable in the gap (though the crossing (0/−1) lies only 0.44 eV inside the conduction band).", "Counting from the valence-band top, the study from r²SCAN+rVV10's energies, in the same gap, has (+1/0) at 0.68 eV.", "At a charge of +1, with four unpaired electrons and 94% of the atoms' spin on one Cr, it has 4 Se at 2.50 to 2.60 Å, where Cu had 4 Se at 2.42 to 2.48 Å. At a charge of 0, with five unpaired electrons and 93% of the atoms' spin on one Cr, it has 4 Se at 2.51 to 2.61 Å, where Cu had 4 Se at 2.42 to 2.48 Å.", "In HSE06 some of the charge is in a band at a charge of +3 and −3, so those are left out."]}, "run_times": {"this_property": ["Our DFT code, r²SCAN single point, 2 runs (24 atoms): 37 s (36 k-points) and 69 s (72 k-points) on 4 vCPUs (AMD EPYC).", "Our DFT code, r²SCAN single point with band energies, 2 runs (24 atoms, 50 k-points): 24 s (bands at 7 k-points) and 50 s (bands at 51 k-points) on 16 vCPUs (AMD EPYC).", "Our DFT code, r²SCAN single point with band energies (24 atoms, 50 k-points, bands at 3 k-points): 61 s on 4 vCPUs (AMD EPYC).", "Our DFT code, HSE06 single point with band energies (24 atoms, 36 k-points, bands at 3 k-points): 4.2 min on 32 vCPUs (AMD EPYC).", "Our DFT code, r²SCAN single point with band energies (24 atoms, 50 k-points, bands at 4 k-points): 36 s on 4 vCPUs (AMD EPYC).", "Our DFT code, r²SCAN DFPT Γ-point phonons, permittivity and Born charges with their ground state (24 atoms, 50 k-points, 147-point k-mesh for the density and further k-points of its own for the field's response): 8.6 min on 16 vCPUs (AMD EPYC).", "pydefect, finite-size charge corrections, 48 runs: 2 to 4 s each on 4 vCPUs, summing to 1.9 min.", "Its runs, timed or not, include those on the perfect crystal, and the semilocal search for the defect's structures."]}}